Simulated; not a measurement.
{"formula": "V14WMo", "space_group": "Cmmm", "property": "Bader charges", "method": {"name": "r²SCAN, with Bader's analysis of the density", "program": "our DFT code", "known_error": "In our tests on over 100 crystals, our DFT code's and VASP's mean charges of an element differed by 0.01 e in the median, and by about 0.3 e at most, in perchlorates, where our DFT code's match a calculation with all the electrons."}, "notes": ["Sites are numbered by element in the order of the structure's list, and are given only where an element's atoms differ by 0.05 e or more.", "A Bader charge is not an oxidation state: in a salt it's usually smaller, and in an alloy it also counts how the atoms share the space.", "Our own script averages the atoms' charges, and gives any maximum of the density on a bond between two like atoms of a non-metal or metalloid to those atoms.", "Electrons between the atoms, as in an electride, count as an atom's unless the density has a maximum there.", "The values leave out spin–orbit coupling."], "caution": "The crystal's structure or ground state is in some doubt; see the notes after the results.", "values": {"mean_charges_e": {"V": 0.16, "W": -1.31, "Mo": -0.93}, "charges_of_unlike_sites_e": {"V1": 0.02, "V2": 0.03, "V3": 0.01, "V4": 0.42, "V5": 0.12, "V6": 0.21}, "mean_basin_volumes_Å3": {"V": 12.8, "W": 20.6, "Mo": 18.7}}, "structure": {"cell": {"a": 6.046, "b": 8.568, "c": 8.455}, "sites": [["V", "2a", 0, 0, 0], ["V", "2b", 0.5, 0, 0], ["V", "4e", 0.25, 0.25, 0], ["V", "4f", 0.25, 0.25, 0.5], ["V", "8n", 0, 0.2509, 0.242], ["V", "8o", 0.2494, 0, 0.2475], ["W", "2c", 0.5, 0, 0.5], ["Mo", "2d", 0, 0, 0.5]], "relaxed_in": "r²SCAN", "starting_structure": "a calculated one from the Alexandria database"}, "ground_state": {"method": "r²SCAN", "program": "our DFT code", "energy_above_hull_meV_per_atom": 13, "magnetic_order": "antiferromagnetic"}, "notes_on_the_results": {"notes": ["The remaining notes are on the crystal's structure and ground state.", "Only some starts reach its moments, and DFT often gives such a metal moments that the real one lacks, so this one's may not be real.", "In its magnetic order, a distortion strains the crystal by up to 0.6%, which is averaged out in the structure that is given."]}, "run_times": {"this_property": ["Our DFT code, r²SCAN single point with Bader charges (32 atoms, 480 k-points, spin-polarised): 24 min on 16 vCPUs (AMD EPYC)."]}}